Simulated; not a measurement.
{"formula": "Mg2Si5N8", "space_group": "Cc", "property": "orbital make-up of the electronic states", "method": {"name": "r²SCAN, with Löwdin's projections of the states", "program": "our DFT code", "known_error": "In our tests on 61 crystals, our DFT code and VASP agreed within 0.05 eV on a centre and 1 point on a share nine times in ten, but another choice of orbitals often changes a share by 10 to 60% of itself, and typically moves a centre by 0.1 eV, or by 0.3 for an early metal's d and 0.7 for a metal's p."}, "notes": ["Our DFT code projects the states on free atoms' orbitals, made orthogonal by Löwdin's method, and our own script averages over energy, so counts and shares are approximate.", "A shell's centre is the mean energy of the middle 80% of its filled states, over all its element's atoms, and its marks are the means around their 10% and 90% points. Its count includes its share of the bonds, so a formally empty shell has one too.", "What a shell has below the lowest energy that is counted, as in the 2s bands of N, O and F, is left out, so its count can be short.", "Energies are from the valence-band top, and states are counted down to −12 eV. A shell may have gaps between its marks, so its centre is a mean and needn't be a level. Weight in a distant band can pull a mark far out, and the centre too.", "The shares of the highest filled and the lowest empty state are means over any states that are degenerate with them. Those within 0.3 eV can differ, since a flatter band nearby can outweigh that state.", "The remaining notes are on the crystal's structure and ground state.", "The gap in r²SCAN is typically 20 to 30% too narrow, by our tests."], "caution": "Some of these results are doubtful; see the notes after them.", "structure": {"cell": {"a": 14.104, "b": 5.356, "c": 9.542, "beta": 110.98}, "sites": [["Mg", "4a", 0, 0.2368, 0], ["Mg", "4a", 0.0514, 0.2595, 0.6291], ["Si", "4a", 0.0288, 0.2249, 0.3183], ["Si", "4a", 0.2192, 0.0047, 0.0171], ["Si", "4a", 0.2253, 0.3119, 0.271], ["Si", "4a", 0.3319, 0.1856, 0.823], ["Si", "4a", 0.3348, 0.4938, 0.5812], ["N", "4a", 0.0937, 0.0455, 0.4749], ["N", "4a", 0.1007, 0.3964, 0.2335], ["N", "4a", 0.2461, 0.0152, 0.3549], ["N", "4a", 0.2585, 0.2783, 0.1142], ["N", "4a", 0.2898, 0.2257, 0.6319], ["N", "4a", 0.3165, 0.4858, 0.891], ["N", "4a", 0.4561, 0.0886, 0.8958], ["N", "4a", 0.4628, 0.4819, 0.6742]], "relaxed_in": "r²SCAN", "starting_structure": "a calculated one from the Open Quantum Materials Database"}, "values": {"filled_shells": {"Si 3p": {"electrons_per_atom": 1.1, "centre_eV": -4.93, "lower_mark_eV": -7.5, "upper_mark_eV": -2.5}, "N 2p": {"electrons_per_atom": 4.7, "centre_eV": -3.36, "lower_mark_eV": -7.2, "upper_mark_eV": -0.8}}, "shares_within_0.3_eV_of_the_valence_band_top_percent": {"N 2p": 94, "Si 3p": 2, "the rest": 4}, "shares_within_0.3_eV_of_the_conduction_band_bottom_percent": {"Si 3p": 10, "N 2p": 5, "the rest": 86}, "shares_of_the_highest_filled_state_percent": {"N 2p": 96, "Si 3p": 1, "the rest": 3}, "shares_of_the_lowest_empty_state_percent": {"Si 3p": 7, "N 2p": 2, "the rest": 90}}, "ground_state": {"method": "r²SCAN", "program": "our DFT code", "energy_above_hull_meV_per_atom": 56, "magnetic_order": "none"}, "notes_on_the_results": {"notes": ["The rest of the states lies in shells that aren't named, such as most elements' outer s, or in no orbital, as between the atoms. At the conduction-band bottom it is so large that the named shells are a poor description. Most metals' empty p shells aren't projected on, so their neighbours' counts and shares take in part of that weight."]}, "run_times": {"this_property": ["Our DFT code, r²SCAN single point with density of states (30 atoms, 75 k-points, 847-point k-mesh for the density of states): 82 s on 16 vCPUs (AMD EPYC)."]}}